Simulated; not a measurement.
{"formula": "CuHgUI6", "space_group": "C2", "property": "electric field gradients and quadrupole couplings", "method": {"name": "r²SCAN+rVV10", "program": "dft", "known_error": "These runs use the DFT code's usual PAW data, as the ground state did."}, "notes": ["The gradients are for atoms at rest. Vzz is the tensor's principal value of largest size. A coupling is the size of eQVzz/h, for the isotope's tabulated quadrupole moment Q (Stone, IAEA, INDC(NDS)-0833, 2021). A site's number counts its element's sites in the structure's order.", "Spin–orbit coupling is left out, which can move the gradients at and beside Hg, U and I. In our tests it moved some heavy elements' by next to nothing, and Bi's in Bi₂Se₃ by over half.", "We haven't compared a gradient at Hg with measurement, so the known error doesn't cover it.", "The gradients are those of the magnetic state, whose order, uneven filling of the orbitals or slight distortion can give a site a gradient or an asymmetry that the structure's symmetry forbids. Where it makes a site's atoms differ, the largest is given. An NQR line leaves out the hyperfine field of that order, which would split it.", "The remaining notes are on the crystal's structure and ground state.", "r²SCAN binds monovalent Cu in halides too weakly against divalent Cu and the metal, by 0.3 to 0.5 eV for each Cu atom in our tests against measurement. So it makes the real CuCl, CuBr and CuI unstable, and halides with less Cu too stable.", "A partly filled 5f shell has several states in r²SCAN, and a calculation can end in one that is up to 0.1 eV per atom above the lowest, with another gap and another ranking of the magnetic orders.", "The ground state's moments on uranium are the spins alone, without the orbital moments that spin–orbit coupling brings. The real moments on uranium, and their order, may be quite different, or they may vanish.", "r²SCAN puts the filled 5f levels of uranium too high and the empty ones too low, which can close a gap.", "Without a U, r²SCAN+rVV10 can turn an insulating oxide or halide with moments into a metal.", "r²SCAN+rVV10 can give a metal moments that are too large, or that the real one lacks, and can choose the wrong order."], "caution": "The crystal's structure or ground state is in some doubt; see the notes after the results.", "values": {"sites": {"Cu": {"Vzz_1e21_V_per_m2": -3.63, "asymmetry": 0.57, "isotope": "63Cu", "quadrupole_coupling_size_MHz": 19.3, "highest_NQR_line_MHz": 10.2}, "Hg": {"Vzz_1e21_V_per_m2": -20.5, "asymmetry": 0.15, "Vzz_axis": "towards a neighbouring I", "isotope": "201Hg", "quadrupole_coupling_size_MHz": 192, "highest_NQR_line_MHz": 96.3}, "U": {"Vzz_1e21_V_per_m2": null}, "I1": {"Vzz_1e21_V_per_m2": 19.9, "asymmetry": 0.75, "isotope": "127I", "quadrupole_coupling_size_MHz": 331, "highest_NQR_line_MHz": 91.3}, "I2": {"Vzz_1e21_V_per_m2": 48.4, "asymmetry": 0.19, "isotope": "127I", "quadrupole_coupling_size_MHz": 805, "highest_NQR_line_MHz": 240}, "I3": {"Vzz_1e21_V_per_m2": 32.6, "asymmetry": 0.78, "isotope": "127I", "quadrupole_coupling_size_MHz": 543, "highest_NQR_line_MHz": 149}}}, "structure": {"cell": {"a": 7.173, "b": 13.432, "c": 7.007, "beta": 88.08}, "sites": [["Cu", "2a", 0, 0, 0], ["Hg", "2b", 0, 0.2756, 0.5], ["U", "2a", 0, 0.5831, 0], ["I", "4c", 0.183, 0.0783, 0.7205], ["I", "4c", 0.172, 0.749, 0.7471], ["I", "4c", 0.22, 0.4202, 0.7828]], "relaxed_in": "r²SCAN+rVV10", "starting_structure": "a calculated one from the Alexandria database"}, "ground_state": {"method": "r²SCAN+rVV10", "program": "dft", "energy_above_hull_meV_per_atom": 96, "magnetic_order": "antiferromagnetic"}, "notes_on_the_results": {"notes": ["In 10²¹ V/m², Vzz comes out as −9.76 (asymmetry 0.57) at U. That isn't given as a value, since the f shell may be partly filled, and this calculation can't be relied on for which of its orbitals are filled.", "At Cu, I1, I2 and I3, a coarser mesh of k-points may change the gradient by up to a quarter, or by 0.04 × 10²¹ V/m² where it is small.", "The remaining notes are on the crystal's structure and ground state.", "The crystal's relaxation moved far from the starting structure.", "The crystal's strongest bonds, judged by their lengths, formed chains before its relaxation, and now form a three-dimensional network.", "Spin–orbit coupling takes the ground state's density of states at the Fermi level from 0.17 to 0.25 per eV per atom."]}, "run_times": {"this_property": ["r²SCAN+rVV10 single point with electric field gradients (18 atoms, 324 k-points, spin-polarised): 5.8 min on 60 vCPUs (Intel Xeon).", "r²SCAN+rVV10 single point with electric field gradients on a coarser k-mesh as a check (18 atoms, 147 k-points, spin-polarised): 2.9 min on 16 vCPUs (Intel Xeon).", "Together these used 6.6 vCPU-hours."]}}